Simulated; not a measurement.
{"formula": "Zr2Ni2InSb", "space_group": "I-42d", "property": "electronic permittivity and Born charges", "method": {"name": "HSE06 perturbation theory, with the ions held, on the structure from r²SCAN", "program": "dft", "known_error": "In our tests of HSE06 on 19 crystals without moments, the electronic permittivity was typically 2% from the measured one, and at worst 35% too low."}, "notes": ["The structure's stability wasn't tested in HSE06.", "The values leave out spin–orbit coupling.", "The remaining notes are on the crystal's structure and ground state.", "In an intermetallic compound, boride, carbide or silicide of a transition metal, the gap in r²SCAN can be too wide as well as too narrow."], "caution": "Some of these results are doubtful; see the notes after them.", "structure": {"cell": {"a": 6.107, "c": 12.239}, "sites": [["Zr", "8c", 0, 0, 0.2459], ["Ni", "8d", 0.2598, 0.25, 0.125], ["In", "4a", 0, 0, 0], ["Sb", "4b", 0, 0, 0.5]], "relaxed_in": "r²SCAN", "starting_structure": "a calculated one from the Open Quantum Materials Database"}, "values": {"electronic_permittivity": null, "refractive_index": null, "principal_refractive_indices": null, "birefringence": null, "reflectance_below_the_gap": null, "electronic_polarisability_Å3_per_formula_unit": null, "electronic_permittivity_tensor": null, "born_charges_e": null}, "ground_state": {"method": "r²SCAN", "program": "dft", "energy_above_hull_meV_per_atom": 0, "magnetic_order": "none"}, "notes_on_the_results": {"notes": ["Those differ slightly, which adds to the error of any difference between the runs, and can by itself fail a check.", "The numbers that follow are only as calculated, and are too unsure to count as results. The response to a field didn't converge with the k-points of our usual mesh, and no finer one was run.", "Electronic permittivity ε∞, with the ions held: 18.75 in the plane of a and b and 18.60 along c, with a mean of 18.70. Well below the gap and above the vibrations, the mean gives a refractive index of 4.325, and the birefringence is 0.018, with the lower index for a field along c.", "Born charges in e, as means over directions: Zr +2.88 (principal values +2.45, +2.85 and +3.34), Ni −3.51, In +0.42, Sb +0.84.", "Where the gap without exact exchange is narrow or closed, as it is here, HSE06's electronic permittivity can be far off."]}, "run_times": {"this_property": ["HSE06 single point (12 atoms, 32 k-points): 22 s on 16 vCPUs (AMD EPYC).", "HSE06 DFPT permittivity and Born charges with their ground state (12 atoms, 32 k-points): 22 min on 16 vCPUs (AMD EPYC).", "r²SCAN DFPT permittivity and Born charges with their ground state (12 atoms, 32 k-points): 6.0 min on 4 vCPUs (AMD EPYC).", "r²SCAN DFPT permittivity and Born charges with their ground state (12 atoms, 200 k-points, further k-points of its own for the field's response): 71 s on 16 vCPUs (AMD EPYC).", "Together these used 6.7 vCPU-hours."]}}